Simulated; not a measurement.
{"formula": "YOF", "space_group": "R-3m", "property": "Raman spectrum", "method": {"name": "harmonic modes at Γ, from force constants, Born charges and Raman tensors by perturbation theory in r²SCAN, with Placzek's formula for a powder's areas at 532 nm and 300 K, off resonance", "program": "The DFT code, with our own scripts for the modes, their symmetries and their areas", "known_error": "In our tests on 40 insulators, half of 110 measured Raman lines were met within 1.4%, and nine in ten within 7%; the line of largest area was the one that is measured strongest in 8 of 10 crystals (whose spectra we took from memory), and no efficiency was set against a measured one."}, "notes": ["Strongest means of largest area. Widths aren't calculated, and a narrow line may stand taller.", "The remaining notes are on the crystal's structure and ground state.", "The gap in r²SCAN is typically 20 to 30% too narrow, by our tests."], "structure": {"cell": {"a": 3.797, "c": 18.904}, "sites": [["Y", "6c", 0, 0, 0.2415], ["O", "6c", 0, 0, 0.1213], ["F", "6c", 0, 0, 0.3695]], "relaxed_in": "r²SCAN", "starting_structure": "a measured one from the Crystallography Open Database"}, "values": {"lines_allowed_by_symmetry": 6, "strongest_line_cm-1": 462, "strongest_line_percent_of_area": 44, "strongest_line_efficiency_1e-9_per_cm_per_sr": 92, "total_efficiency_1e-9_per_cm_per_sr": 210, "lines": [{"frequency_cm-1": 137, "symmetry": "Eg", "area_percent_of_strongest": 60, "kinetic_energy_and_motion": "Y 95%"}, {"frequency_cm-1": 237, "symmetry": "A1g", "area_percent_of_strongest": 35, "kinetic_energy_and_motion": "Y 78%, F 18%"}, {"frequency_cm-1": 309, "symmetry": "Eg", "area_percent_of_strongest": 17, "kinetic_energy_and_motion": "F 90%; stretches Y–F"}, {"frequency_cm-1": 360, "symmetry": "A1g", "area_percent_of_strongest": 2, "kinetic_energy_and_motion": "F 80%, Y 19%; stretches Y–F"}, {"frequency_cm-1": 462, "symmetry": "Eg", "area_percent_of_strongest": 100, "kinetic_energy_and_motion": "O 90%; stretches Y–O"}, {"frequency_cm-1": 475, "symmetry": "A1g", "area_percent_of_strongest": 16, "kinetic_energy_and_motion": "O 95%; stretches Y–O"}], "optical_modes_by_where_symmetry_allows_them": {"Raman": "3A1g + 3Eg", "infrared": "2A2u + 2Eu"}, "mean_electronic_permittivity": 3.24}, "ground_state": {"method": "r²SCAN", "program": "dft", "energy_above_hull_meV_per_atom": 0, "magnetic_order": "none"}, "notes_on_the_results": {"notes": ["A separate calculation of its harmonic spectrum, by frozen waves, found no imaginary mode at its own wavevectors."]}, "run_times": {"this_property": ["r²SCAN DFPT Γ-point phonons, permittivity and Born charges with their ground state (6 atoms, 108 k-points): 44 s on 4 vCPUs (AMD EPYC).", "r²SCAN DFPT Raman tensors and χ⁽²⁾ with their ground state (6 atoms, 4×4×4 k-mesh, 6×6×6 k-mesh for the field's response in a reduced basis): 74 s on 16 vCPUs (AMD EPYC).", "Together these used 23 vCPU-minutes."]}}